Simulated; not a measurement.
{"formula": "YNi4Zn", "space_group": "Cmmm", "property": "electric field gradients and quadrupole couplings", "method": {"name": "r²SCAN", "program": "our DFT code", "known_error": "In our tests on 74 crystals, 83 quadrupole couplings of various elements lay typically 10% from the measured ones, and within 25% four times in five, though small ones can be far off."}, "notes": ["The gradients are for atoms at rest. Vzz is the tensor's principal value of largest size. A coupling is the size of eQVzz/h, for the isotope's tabulated quadrupole moment Q (Stone, IAEA, INDC(NDS)-0833, 2021). A site's number counts its element's sites in the structure's order."], "caution": "Some of these results are doubtful; see the notes after them.", "values": {"sites": {"Y": {"Vzz_1e21_V_per_m2": 7.71, "asymmetry": 0.45}, "Ni1": {"Vzz_1e21_V_per_m2": -1.89, "asymmetry": 0.32, "isotope": "61Ni", "quadrupole_coupling_size_MHz": 7.41, "highest_NQR_line_MHz": 3.77}, "Ni2": {"Vzz_1e21_V_per_m2": 0.5, "asymmetry": 0.35, "isotope": "61Ni", "quadrupole_coupling_size_MHz": 1.95, "highest_NQR_line_MHz": 0.997}, "Zn": {"Vzz_1e21_V_per_m2": -6.23, "asymmetry": 0.98, "isotope": "67Zn", "quadrupole_coupling_size_MHz": 18.4, "highest_NQR_line_MHz": 4.88}}}, "structure": {"cell": {"a": 4.877, "b": 8.489, "c": 3.973}, "sites": [["Y", "2a", 0, 0, 0], ["Ni", "4f", 0.25, 0.25, 0.5], ["Ni", "4i", 0, 0.3245, 0], ["Zn", "2c", 0.5, 0, 0.5]], "relaxed_in": "r²SCAN", "starting_structure": "a guess, made by putting other elements into another crystal's structure, and relaxing or resizing it with learned potentials"}, "ground_state": {"method": "r²SCAN", "program": "our DFT code", "energy_above_hull_meV_per_atom": 0, "magnetic_order": "none"}, "notes_on_the_results": {"notes": ["The gradient at Ni1 and Ni2 is less sure than the known error says. In our repeats of gradients over 0.3 × 10²¹ V/m² that passed our other checks, our DFT code's and VASP's sizes differed by over a quarter at 17 of 48 sites of Ni and 12 of 44 of Ir, against 4% of all others.", "At Y, Ni1 and Ni2, a coarser mesh of k-points may change the gradient by up to a quarter, or by 0.04 × 10²¹ V/m² where it is small.", "Where the asymmetry is near 1, Vzz's sign and axis say little."]}, "run_times": {"this_property": ["Our DFT code, r²SCAN single point with electric field gradients (6 atoms, 4,752 k-points): 27 s on 16 vCPUs (AMD EPYC).", "Our DFT code, r²SCAN single point with electric field gradients (6 atoms, 2,400 k-points): 44 s on 4 vCPUs (AMD EPYC).", "Together these used 10 vCPU-minutes."]}}